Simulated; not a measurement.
{"formula": "TaRuIrGa", "space_group": "I-4m2", "property": "optical response and colour of a metal", "method": {"name": "r²SCAN", "program": "dft", "known_error": "In our tests on 21 metals, its reflectance near 633 nm missed the measured one by 4 percentage points in the median, but by 19 to 28 in copper, TiN and AuAl₂, and in an earlier test by 38 in VN."}, "notes": ["The spectrum is that of independent particles, without local fields or spin–orbit coupling. The free electrons' damping isn't calculated, but taken as 0.1 eV. The transitions between bands are smeared by 0.1 eV, and their lifetimes, which would smooth peaks and dips, are left out.", "A reflectance is a flat surface's at normal incidence, and the colour is that of its mirror reflection in daylight. They and ε are means over polarisations. The film is free-standing and has that mean ε, and the sunlight is AM1.5G. The sphere is far smaller than the wavelength, and a value for a range is a mean over photon energy. The dip is the lowest clear local minimum from 390 to 750 nm, and its place is only rough.", "The lowest plasmon is taken as the first energy at which ε₁ rises through zero with an ε₂ under 2, or under 5 if that zero is sharp. The strongest peak of energy loss can lie far higher. Over 8 eV ε₁ often grazes zero, so the plasmon can be many eV wide, and another zero could have counted. Its energy hasn't been tested against measurement."], "caution": "Some of these results are doubtful; see the notes after them.", "values": {"unscreened_plasma_energy_of_free_electrons_eV": 4.9, "least_unscreened_plasma_energy_over_polarisations_eV": 1.98, "polarisation_of_plasmon_and_onset": "along c", "lowest_plasmon_eV": 22.69, "interband_onset_eV": null, "reflectance_percent": {"450 nm": 53, "550 nm": 49, "633 nm": 49, "650 nm": 49}, "permittivity_at_633_nm": {"ε1": 21, "ε2": 20}, "dip_in_reflectance": {"wavelength_nm": 740, "reflectance_percent": 46}, "interband_ε2": {"0.5 eV": 2.2, "0.75 eV": 2.2, "1 eV": 3.5, "1.25 eV": 6.6, "1.5 eV": 10, "2 eV": 20, "3 eV": 28, "5 eV": 15}, "colour_CIELAB": {"L*": 75, "a*": 2, "b*": -4, "C*": 4}, "sunlight_absorbed_by_an_opaque_piece_percent": 46, "daylight_through_a_10_nm_film_percent": 19, "width_of_hyperbolic_range_eV": 1.05, "absorption_of_a_small_sphere_in_water_um2_per_um3": {"400 to 700 nm": 6.5, "700 to 1350 nm": 4.1}, "mean_interband_ε2_from_800_to_2500_nm": 4.8}, "structure": {"cell": {"a": 4.147, "c": 6.904}, "sites": [["Ta", "2a", 0, 0, 0], ["Ru", "2c", 0, 0.5, 0.25], ["Ir", "2d", 0, 0.5, 0.75], ["Ga", "2b", 0, 0, 0.5]], "relaxed_in": "r²SCAN", "starting_structure": "a calculated one from the Alexandria database"}, "ground_state": {"method": "r²SCAN", "program": "dft", "energy_above_hull_meV_per_atom": 48, "magnetic_order": "none"}, "notes_on_the_results": {"notes": ["The free electrons' plasma energy is 4.90 eV (2.0 across c and 8.0 along c). The plasmon is given for light polarised along c, where the crystal conducts best. That polarisation's ε₁ first rises through zero at 1.60 eV, but with an ε₂ of 6.6 that is too damped to count as a plasmon. The lowest zero that is sharp, or has little loss, is the plasmon at 22.69 eV.", "Up to 8 eV, the mean ε₂ of the transitions between bands has a local peak of 31 at 3.2 eV. For light polarised along c, the ε₂ of the transitions between bands is already over 1 at 0.3 eV, the lowest energy that is looked at, so no onset is given. A clear window, in which it stays under 1 just above the plasmon, is looked for only where the plasmon lies under 5 eV.", "At 633 nm, by axis, ε is 28 + 24i across c and 7.6 + 12i along c. Depending on the polarisation, it reflects 54% across c and 40% along c, a contrast of 14 points.", "Between 0.5 and 5 eV, a small sphere of it in water absorbs with its most prominent peak at 1.52 eV, where its cross-section for each volume is 10 μm² per μm³ and ε is −3.5 + 5.9i for the polarisation that absorbs most. By 5 eV that cross-section has risen further, to 36. The sphere's plasmon needs ε₁ near −3.5 and a small ε₂.", "From 0.42 eV to 1.47 eV the crystal is hyperbolic: ε₁ is negative for one polarisation and positive for another, and in both larger in size than ε₂. The loss matters least at 0.89 eV, where ε is 27 + 3.8i across c and −61 + 10i along c. Its lower end is set by the positive ε₁, and just beyond it ε is 5.6 + 6.7i across c. Its upper end is set by the negative ε₁, and just beyond it ε is −5.3 + 5.6i along c.", "Its free electrons move almost only along one direction. Such a metal often opens a gap by a Peierls distortion, which needs a larger cell or less symmetry than the relaxation allows."]}, "run_times": {"this_property": ["r²SCAN single point with independent-particle optics (4 atoms, 1,024 k-points, 64 bands, k·p interpolation between the k-points): 59 s on 4 vCPUs (AMD EPYC)."]}}